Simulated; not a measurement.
{"formula": "CoPdPt2O6", "space_group": "Cmmm", "property": "dielectric response", "method": {"name": "r²SCAN+U (U = 2.3 eV on Co) finite displacements for the vibrations and the Born charges, by forces and Berry phases, and HSE06 perturbation theory for the electronic permittivity, at 0 K, in its magnetic order", "program": "dft", "known_error": "In our tests of this method on magnetic insulators in which HSE06 gave a value, most of them with a U, the electronic permittivity was typically 5% from the measured one (12 crystals, whose mean errors reached 10%), and the static one typically 7% (15, many measured at room temperature, whose mean errors reached 21%)."}, "notes": ["Perturbation theory here doesn't take r²SCAN with spin, so the electronic permittivity is HSE06's, on the same structure.", "The indices and the reflectance, at normal incidence, hold well below the gap and above the vibrations, and the polarisability is by Clausius and Mossotti's relation. A single permittivity is a mean over directions, and the single index and the reflectance follow from the mean electronic permittivity. The principal indices are listed lowest first, and the birefringence is their spread.", "Tensors have x along a and y in the plane of a and b, and a Born tensor is that of the atom at its site's listed position, with a row for each direction of the field. An element's sites are numbered in the structure's order.", "The listed frequencies are harmonic, at Γ and transverse, with each degenerate set given once. Stability away from Γ wasn't calculated.", "The values leave out spin–orbit coupling.", "The remaining notes are on the crystal's structure and ground state.", "In our tests on oxides, the gap in r²SCAN with a U missed measured ones by 0.5 eV on average, and was about as often too wide as too narrow.", "r²SCAN+U can choose the wrong magnetic order, or give one to a crystal that really has none."], "caution": "Some of these results are doubtful; see the notes after them.", "structure": {"cell": {"a": 7.051, "b": 9.942, "c": 3.17}, "sites": [["Co", "2a", 0, 0, 0], ["Pd", "2b", 0.5, 0, 0], ["Pt", "4f", 0.25, 0.25, 0.5], ["O", "4j", 0, 0.1483, 0.5], ["O", "8p", 0.2131, 0.3721, 0]], "relaxed_in": "r²SCAN+U (U = 2.3 eV on Co)", "starting_structure": "a calculated one from the Open Quantum Materials Database"}, "values": {"static_permittivity": 10.8, "electronic_permittivity": 7.22, "ionic_permittivity": 3.58, "refractive_index": 2.69, "principal_refractive_indices": [2.599, 2.684, 2.776], "birefringence": 0.177, "reflectance_below_the_gap": 0.209, "electronic_polarisability_Å3_per_formula_unit": 17.9, "static_permittivity_tensor": [[11.0, 0, 0], [0, 10.1, 0], [0, 0, 11.3]], "electronic_permittivity_tensor": [[7.21, 0, 0], [0, 6.75, 0], [0, 0, 7.7]], "born_charges_e": [{"site": "Co", "mean": 2.32, "tensor": [[1.96, 0, 0], [0, 3.1, 0], [0, 0, 1.89]]}, {"site": "Pd", "mean": 1.06, "tensor": [[2.14, 0, 0], [0, 1.78, 0], [0, 0, -0.76]]}, {"site": "Pt", "mean": 2.74, "tensor": [[1.93, 1.55, 0], [1.27, 1.43, 0], [0, 0, 4.86]]}, {"site": "O1", "mean": -1.58, "tensor": [[-2.65, 0, 0], [0, -1.36, 0], [0, 0, -0.74]]}, {"site": "O2", "mean": -1.42, "tensor": [[-0.66, 0.53, 0], [0.47, -1.26, 0], [0, 0, -2.34]]}], "infrared_active_frequencies_cm-1": [106, 146, 158, 167, 180, 220, 234, 275, 434, 441, 521, 541, 617, 632, 699, 728], "permittivity_that_each_adds": [0.81, 0.59, 0.49, 0.01, 0.0, 0.16, 0.02, 0.08, 0.01, 0.12, 0.08, 0.13, 0.58, 0.34, 0.14, 0.03], "other_optical_frequencies_cm-1": [130, 299, 325, 369, 491, 559, 569, 606, 635, 689, 722], "highest_polar_longitudinal_frequency_cm-1": 735}, "ground_state": {"method": "r²SCAN+U", "program": "dft", "energy_above_hull_meV_per_atom": 0, "magnetic_order": "antiferromagnetic"}, "notes_on_the_results": {"notes": ["Of the 3.58 that the ions add to the mean permittivity, 0.81 comes from the vibration at 106 cm⁻¹ (kinetic energy 81% Co and 17% Pt), 0.59 from that at 146 cm⁻¹ (46% Pt, 35% Co and 15% Pd) and 0.58 from that at 617 cm⁻¹ (90% O). The polar vibrations' mean frequency, weighted by what each adds and taken over inverse squares, is 168 cm⁻¹.", "The lowest optical vibration's kinetic energy is 81% Co and 17% Pt, and the highest one's 90% O.", "Where the gap without exact exchange is narrow or closed, as it is here, HSE06's electronic permittivity can be far off.", "The structure's symmetry forbids piezoelectricity.", "For comparison, the crystal was relaxed again and calculated wholly in PBEsol, with a U of 3.32 eV on Co. Its volume there is 1.2% smaller. Its gap on the k-mesh is then 0.73 eV. That gives a mean electronic permittivity of 10.61 and a static one of 13.9, with the lowest vibration at 109 cm⁻¹. That relaxation, and any run in PBEsol with phonons or Berry phases, count in this record's times, but not in its values."]}, "run_times": {"this_property": ["r²SCAN+U finite-difference Γ-point phonons with their ground state (20 atoms, 5×5×5 k-mesh, spin-polarised): 5.8 min on 16 vCPUs (AMD EPYC).", "r²SCAN+U single point with Berry-phase polarisation, 14 runs (20 atoms, 6×6×6 k-mesh, spin-polarised): 13 to 85 s each on 16 vCPUs, summing to 10 min.", "HSE06 single point (20 atoms, 45 k-points, spin-polarised): 3.8 min on 16 vCPUs (Intel Xeon).", "HSE06 DFPT permittivity and Born charges with their ground state (20 atoms, 45 k-points, further k-points of its own for the field's response, spin-polarised): 7.2 min on 32 vCPUs (AMD EPYC).", "PBEsol+U single point, 5 runs (20 atoms, spin-polarised): from 8 s (3×3×3 k-mesh, light settings) to 33 s (192 k-points) on 4 vCPUs (AMD EPYC), summing to 86 s.", "PBEsol+U single point (20 atoms, 6×6×6 k-mesh, spin-polarised): 16 s on 16 vCPUs (AMD EPYC).", "PBEsol+U search for the lowest filling of the orbitals, 2 runs (20 atoms, 16 k-points, spin-polarised, light settings): 10 to 39 s each on 4 vCPUs (AMD EPYC).", "PBEsol+U relaxation (20 atoms, 75 k-points, spin-polarised, 5 steps): 14 s on 16 vCPUs (AMD EPYC).", "PBEsol+U single point with band energies, 2 runs (20 atoms, 192 k-points, spin-polarised): 13 s (bands at 18 k-points) and 21 s (bands at 103 k-points) on 16 vCPUs (AMD EPYC).", "PBEsol+U DFPT Γ-point phonons, permittivity and Born charges with their ground state (20 atoms, 192 k-points, further k-points of its own for the field's response, spin-polarised): 5.3 min on 16 vCPUs (Intel Xeon).", "Together these used 11 vCPU-hours."]}}